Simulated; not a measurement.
{"material": "Pt(111) on B-ended ReB₂(0001) (rhenium diboride structure)", "family": "metal films on borides", "design": {"metal": "Pt(111)", "substrate": "ReB2(0001):B"}, "interface": "Pt(111) on B-ended ReB₂(0001) (rhenium diboride structure)", "metal_structure": "fcc", "model": "A clean film on a clean face, at 0 K. It is strained to a common cell with at least six of its atoms to a layer, and never to a smaller one or a multiple of that, even where the two lattices match, so it usually meets the face at many different sites. The work of adhesion is the work to part them, or twice the metal's surface energy if that is less. The contact angle follows from it by the Young–Dupré equation.", "method": "r²SCAN+rVV10 with PAW at 450 eV, in the DFT code. The learned potential PET-MAD searched for the face's reconstruction and the film's placing, and DFT relaxed the lowest that it found, with the ceramic's lower half held and the film's outer layers rigid. There is no dipole correction. The metal's surface energy is for the film's own strain, by r²SCAN+rVV10, with its own PAW datasets and a smooth cutoff centred on 570 eV. The crystal was strained in the plane as the film is, and its planes' spacing was relaxed. A slab of eight such planes, with one cell in the plane and so no room to reconstruct, was relaxed, and counted from that crystal. With no strain that method gives 2.08 J/m², against 2.10 at 450 eV in the DFT code. Each material's crystal, the ceramic's surface energy and an insulator's band edges were calculated once beforehand, and aren't among this design's timed runs. The crystals and edges are from the DFT code, and a surface energy whose method isn't given above is from the DFT code.", "check_against_measurements": {"summary": "The work of adhesion was compared with published wetting, mostly read at second hand (Samsonov 1973, Passerone 2006 and 2007, and others). Nearly all is of liquid drops, whose works were divided by 0.78, the median ratio of the liquids' measured tensions to the calculated surface energies. On 18 pairs, changes were 1.21 J/m² off, against 1.36 for predicting none. All 18 were calculated to wet fully, though 13 were measured at over 90°, perhaps on oxidised faces. Each value is then twice the metal's surface energy, whatever the substrate. With one disputed pair, Cu on TiB₂, the method is no better than predicting no change. The height is unchecked. Those pairs are all on TiB₂, ZrB₂ and HfB₂, so the other borides are unchecked, as are films of Sb, Bi and compounds.", "properties": {"work of adhesion": {"bar": "missed, with an error in a change of 1.21 J/m² where at most 0.45 was allowed, and 55% of signs right where 80% were needed", "least_change_taken_as_resolved": "1.3 J/m²"}}}, "warnings": ["This face's ending names its highest atoms, or an ionic crystal's highest cation, which needn't make up its whole outer plane."], "caution": "Some of these results are doubtful; see the notes after them.", "work_of_adhesion_J_per_m2": 3.66, "work_to_part_J_per_m2": 3.66, "work_to_part_before_sides_relax_J_per_m2": 4.82, "work_to_part_by_PET_MAD_J_per_m2": 2.9, "given_back_as_sides_relax_J_per_m2": {"film": 0.36, "ceramic": 0.8}, "contact_angle_degrees": 56, "metal_surface_energy_J_per_m2": 2.34, "ceramic_surface_energy_mean_of_both_faces_J_per_m2": 4.27, "first_layer_above_highest_ceramic_atom_angstrom": 1.22, "first_layer_to_nearest_ceramic_atom": {"Pt–Re": {"least_angstrom": 3.81, "mean_angstrom": 3.86, "film_atoms": 7, "film_atoms_near_the_least": 7, "near_means_within_angstrom": 0.35}, "Pt–B": {"least_angstrom": 2.08, "mean_angstrom": 2.15, "film_atoms": 7, "film_atoms_near_the_least": 7, "near_means_within_angstrom": 0.35}}, "in_the_top_angstrom_of_a_cell_of_the_bare_face": "2 B", "area_angstrom2": 50.9, "film_principal_strains": [0.0437, 0.0437], "angle_as_laid_between_film_shortest_in_plane_bond_and_face_shortest_repeat_degrees": 21.8, "k_mesh": [4, 4, 1], "crystals": ["ReB₂ is indexed in P63/mmc, with a = 2.897 Å, c = 7.457 Å, as DFT relaxed it. It started from the Crystallography Open Database's entry 2310090, which PET-MAD relaxed first."], "structure_relaxed_by_PET_MAD": {"cell_angstrom": [[1.449, -7.527, 0.0], [7.243, -2.509, 0.0], [0.0, 0.0, 32.478]], "elements": ["Re", "Re", "Re", "Re", "Re", "Re", "Re", "B", "B", "B", "B", "B", "B", "B", "B", "B", "B", "B", "B", "B", "B", "Re", "Re", "Re", "Re", "Re", "Re", "Re", "B", "B", "B", "B", "B", "B", "B", "B", "B", "B", "B", "B", "B", "B", "Re", "Re", "Re", "Re", "Re", "Re", "Re", "B", "B", "B", "B", "B", "B", "B", "B", "B", "B", "B", "B", "B", "B", "Re", "Re", "Re", "Re", "Re", "Re", "Re", "B", "B", "B", "B", "B", "B", "B", "B", "B", "B", "B", "B", "B", "B", "Pt", "Pt", "Pt", "Pt", "Pt", "Pt", "Pt", "Pt", "Pt", "Pt", "Pt", "Pt", "Pt", "Pt", "Pt", "Pt", "Pt", "Pt", "Pt", "Pt", "Pt", "Pt", "Pt", "Pt", "Pt", "Pt", "Pt", "Pt"], "positions_angstrom": [[5.794, -6.691, 5.5], [2.897, -6.691, 5.5], [4.346, -4.182, 5.5], [1.448, -4.182, 5.5], [2.897, -1.673, 5.5], [7.243, -4.182, 5.5], [7.243, -9.2, 5.5], [4.346, -5.854, 6.897], [1.449, -5.854, 6.897], [2.897, -3.345, 6.897], [7.243, -5.854, 6.897], [1.449, -0.836, 6.897], [5.794, -3.345, 6.897], [5.794, -8.364, 6.897], [5.794, -6.691, 7.626], [2.897, -6.691, 7.626], [4.346, -4.182, 7.626], [1.448, -4.182, 7.626], [2.897, -1.673, 7.626], [7.243, -4.182, 7.626], [7.243, -9.2, 7.626], [4.346, -5.854, 9.138], [1.449, -5.854, 9.138], [2.897, -3.345, 9.138], [7.243, -5.854, 9.138], [1.449, -0.836, 9.138], [5.794, -3.345, 9.138], [5.794, -8.364, 9.138], [5.794, -6.691, 10.646], [2.897, -6.691, 10.646], [4.346, -4.182, 10.646], [1.449, -4.182, 10.646], [2.897, -1.673, 10.646], [7.243, -4.182, 10.646], [7.243, -9.2, 10.646], [4.346, -5.854, 11.371], [1.449, -5.854, 11.371], [2.897, -3.345, 11.371], [7.243, -5.854, 11.371], [1.449, -0.836, 11.371], [5.794, -3.345, 11.371], [5.794, -8.364, 11.371], [5.795, -6.69, 12.892], [2.899, -6.69, 12.887], [4.346, -4.183, 12.889], [1.45, -4.183, 12.889], [2.898, -1.674, 12.888], [7.244, -4.183, 12.883], [7.245, -9.2, 12.887], [4.344, -5.856, 14.396], [1.451, -5.859, 14.392], [2.896, -3.348, 14.39], [7.244, -5.853, 14.394], [1.444, -0.836, 14.388], [5.798, -3.348, 14.387], [5.796, -8.365, 14.393], [5.793, -6.685, 15.096], [2.892, -6.694, 15.096], [4.345, -4.186, 15.096], [1.452, -4.183, 15.097], [2.891, -1.678, 15.089], [7.245, -4.179, 15.078], [7.254, -9.209, 15.092], [4.328, -5.868, 16.636], [1.449, -5.842, 16.621], [2.908, -3.347, 16.619], [7.249, -5.836, 16.629], [1.449, -0.837, 16.612], [5.795, -3.369, 16.606], [5.803, -8.374, 16.62], [4.291, -7.528, 18.263], [1.307, -7.523, 19.223], [2.883, -5.058, 18.474], [7.246, -7.554, 18.222], [1.437, -2.472, 18.453], [5.838, -5.014, 18.392], [4.385, -2.516, 18.26], [2.768, -6.748, 18.129], [7.323, -9.265, 18.122], [1.456, -4.153, 18.123], [5.789, -6.704, 18.148], [7.255, -4.083, 18.096], [4.348, -4.216, 18.132], [2.912, -1.677, 18.126], [12.972, -18.604, 20.202], [10.611, -13.946, 20.215], [11.359, -16.504, 20.28], [8.846, -11.807, 20.232], [15.192, -17.003, 20.191], [14.024, -12.127, 20.238], [13.344, -14.686, 20.233], [13.94, -16.804, 22.516], [12.248, -12.187, 22.509], [11.752, -14.979, 22.518], [11.386, -17.952, 22.545], [9.416, -13.228, 22.523], [16.33, -18.509, 22.508], [14.482, -13.887, 22.542], [15.071, -15.482, 24.712], [14.657, -18.35, 24.712], [12.794, -13.69, 24.712], [12.38, -16.558, 24.712], [10.518, -11.898, 24.712], [10.104, -14.766, 24.712], [8.242, -10.106, 24.712], [13.001, -18.111, 26.978], [11.139, -13.451, 26.978], [10.725, -16.319, 26.978], [8.862, -11.659, 26.978], [15.692, -17.036, 26.978], [13.829, -12.376, 26.978], [13.415, -15.244, 26.978]]}, "structure_relaxed_by_DFT": {"cell_angstrom": [[1.449, -7.527, 0.0], [7.243, -2.509, 0.0], [0.0, 0.0, 32.478]], "elements": ["Re", "Re", "Re", "Re", "Re", "Re", "Re", "B", "B", "B", "B", "B", "B", "B", "B", "B", "B", "B", "B", "B", "B", "Re", "Re", "Re", "Re", "Re", "Re", "Re", "B", "B", "B", "B", "B", "B", "B", "B", "B", "B", "B", "B", "B", "B", "Re", "Re", "Re", "Re", "Re", "Re", "Re", "B", "B", "B", "B", "B", "B", "B", "B", "B", "B", "B", "B", "B", "B", "Re", "Re", "Re", "Re", "Re", "Re", "Re", "B", "B", "B", "B", "B", "B", "B", "B", "B", "B", "B", "B", "B", "B", "Pt", "Pt", "Pt", "Pt", "Pt", "Pt", "Pt", "Pt", "Pt", "Pt", "Pt", "Pt", "Pt", "Pt", "Pt", "Pt", "Pt", "Pt", "Pt", "Pt", "Pt", "Pt", "Pt", "Pt", "Pt", "Pt", "Pt", "Pt"], "positions_angstrom": [[5.794, -6.691, 5.5], [2.897, -6.691, 5.5], [4.346, -4.182, 5.5], [1.448, -4.182, 5.5], [2.897, -1.673, 5.5], [7.243, -4.182, 5.5], [7.243, -9.2, 5.5], [4.346, -5.854, 6.897], [1.449, -5.854, 6.897], [2.897, -3.345, 6.897], [7.243, -5.854, 6.897], [1.449, -0.836, 6.897], [5.794, -3.345, 6.897], [5.794, -8.364, 6.897], [5.794, -6.691, 7.626], [2.897, -6.691, 7.626], [4.346, -4.182, 7.626], [1.448, -4.182, 7.626], [2.897, -1.673, 7.626], [7.243, -4.182, 7.626], [7.243, -9.2, 7.626], [4.346, -5.854, 9.138], [1.449, -5.854, 9.138], [2.897, -3.345, 9.138], [7.243, -5.854, 9.138], [1.449, -0.836, 9.138], [5.794, -3.345, 9.138], [5.794, -8.364, 9.138], [5.794, -6.691, 10.646], [2.897, -6.691, 10.646], [4.346, -4.182, 10.646], [1.449, -4.182, 10.646], [2.897, -1.673, 10.646], [7.243, -4.182, 10.646], [7.243, -9.2, 10.646], [4.346, -5.854, 11.371], [1.449, -5.854, 11.371], [2.897, -3.345, 11.371], [7.243, -5.854, 11.371], [1.449, -0.836, 11.371], [5.794, -3.345, 11.371], [5.794, -8.364, 11.371], [5.795, -6.687, 12.859], [2.895, -6.688, 12.855], [4.345, -4.183, 12.858], [1.45, -4.183, 12.859], [2.895, -1.673, 12.858], [7.244, -4.18, 12.853], [7.247, -9.202, 12.856], [4.347, -5.851, 14.379], [1.452, -5.857, 14.375], [2.896, -3.347, 14.376], [7.246, -5.853, 14.373], [1.446, -0.833, 14.366], [5.798, -3.344, 14.365], [5.794, -8.36, 14.373], [5.798, -6.678, 15.072], [2.895, -6.69, 15.069], [4.348, -4.185, 15.075], [1.453, -4.178, 15.076], [2.888, -1.674, 15.068], [7.247, -4.178, 15.049], [7.252, -9.206, 15.067], [4.328, -5.862, 16.586], [1.455, -5.851, 16.579], [2.906, -3.348, 16.577], [7.256, -5.826, 16.582], [1.432, -0.828, 16.571], [5.812, -3.365, 16.564], [5.796, -8.363, 16.57], [4.299, -7.521, 18.224], [1.327, -7.553, 18.981], [2.906, -5.039, 18.528], [7.252, -7.534, 18.188], [1.444, -2.474, 18.492], [5.842, -5.009, 18.437], [4.369, -2.51, 18.215], [2.785, -6.724, 18.115], [7.294, -9.241, 18.069], [1.476, -4.157, 18.093], [5.795, -6.692, 18.112], [7.258, -4.108, 18.076], [4.357, -4.209, 18.083], [2.898, -1.667, 18.102], [12.946, -18.583, 20.178], [10.558, -13.902, 20.201], [11.25, -16.509, 20.267], [8.764, -11.786, 20.238], [15.151, -17.0, 20.148], [14.023, -12.136, 20.171], [13.226, -14.675, 20.189], [13.929, -16.844, 22.471], [12.216, -12.218, 22.443], [11.728, -15.022, 22.49], [11.344, -17.964, 22.506], [9.392, -13.252, 22.508], [16.302, -18.548, 22.451], [14.426, -13.932, 22.499], [15.041, -15.514, 24.635], [14.627, -18.381, 24.635], [12.764, -13.721, 24.635], [12.35, -16.589, 24.635], [10.488, -11.929, 24.635], [10.074, -14.797, 24.635], [8.212, -10.137, 24.635], [12.971, -18.142, 26.902], [11.109, -13.482, 26.902], [10.695, -16.35, 26.902], [8.832, -11.69, 26.902], [15.662, -17.067, 26.902], [13.799, -12.407, 26.902], [13.385, -15.275, 26.902]]}, "notes_on_the_results": {"warnings": ["The first layer's atoms have moved sideways against one another by 0.5 Å in rms, so that layer has turned or rearranged under the rest of the film, and the results are for that structure. In PET-MAD this placing takes 2.90 J/m² to part, against a median of 2.90 for all 16.", "The ceramic's top, from which the height is taken, is at its highest B, and 0.74 Å above the bare face's. Of the atoms in its outer 1 Å, 4 of 14 B have risen by 0.19 to 0.74 Å and 4 of 14 B have sunk by 0.10 to 0.13 Å. The rest have kept their heights within 0.1 Å.", "To fit the cell, the film's area is enlarged by over 5%. The metal's surface energy is that strained film's. The comparison with measurements used unstrained ones, so it doesn't test this one.", "The work to part, the contact angle and any cap on the work of adhesion are the strained film's too. A thick film or a drop would shed the strain, and its values would need a less strained cell."]}, "run_times": ["search of a film's placings with PET-MAD (112 atoms): 94 s on 16 vCPUs (AMD EPYC).", "r²SCAN+rVV10 relaxation of a slab, 5 runs (28 to 112 atoms): 46 to 481 s each on 16 vCPUs (AMD EPYC, Intel Xeon).", "r²SCAN+rVV10 relaxation of a metal's crystal and slab, 2 runs (8 atoms): 28 to 44 s each on 16 vCPUs (AMD EPYC, Intel Xeon)."]}